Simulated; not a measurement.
{"formula": "Tl2Co3Cl8", "space_group": "C2/m", "property": "relaxed structure and formation energy", "method": {"name": "r²SCAN+U+rVV10 (U = 2.3 eV on Co)", "program": "our DFT code", "known_error": "On oxides and halides with a U in our tests, it missed measured formation enthalpies by 0.03 eV per atom and volumes by 2% on average. Its competing phases and elements may have used any of our builds. Put on one zero, their energies agreed within 0.13 meV per atom in nine of ten, but about one magnetic run in fifty ended in another state."}, "notes": ["A learned potential took the relaxation's first steps, and DFT finished it. No distortion of lower symmetry was looked for, except any that an order of spins or orbitals brings, so the crystal may be unstable against one.", "The values with spin–orbit coupling rest on a further run, with no atom moved and the spins started along c. All the others leave it out. In our tests on six compounds, our DFT code and VASP differed by 0.01 eV per atom on average in the coupling's effect on the formation energy.", "The hull is built from a list of measured and predicted phases of these elements, in the same method. Most of those were relaxed by a learned potential and then loosely by DFT, which in a few left the potential's cell as it was.", "The energies of the metals with a U, and of O₂, F₂ and Cl₂, each have a shift that is fitted to measured formation enthalpies.", "A label such as Co1 counts that element's sites, in the structure's order.", "The formation energy is relative to hcp Tl, Co's fitted energy and Cl₂'s fitted energy.", "Our list of phases has no other structure of this formula, so none was compared.", "Its gap is called direct or indirect in the zone of the magnetic cell, which is twice as large as the crystal's primitive cell and folds its bands.", "In our tests on five chlorides and bromides, the gap in r²SCAN with a U was up to 1.5 eV too narrow.", "r²SCAN+U+rVV10 can choose the wrong magnetic order, or give one to a crystal that really has none."], "caution": "Some of these results are doubtful; see the notes after them.", "structure": {"cell": {"a": 15.127, "b": 7.265, "c": 6.306, "beta": 106.16}, "sites": [["Tl", "4i", 0.2654, 0, 0.8337], ["Co", "2a", 0, 0, 0], ["Co", "4h", 0, 0.2551, 0.5], ["Cl", "4i", 0.0941, 0, 0.3961], ["Cl", "4i", 0.3987, 0, 0.5499], ["Cl", "8j", 0.0892, 0.2359, 0.8852]], "relaxed_in": "r²SCAN+U+rVV10 (U = 2.3 eV on Co)", "before_relaxation": {"source": "a calculated one from the Alexandria database", "space_group": "C2/m", "cell": {"a": 15.273, "b": 7.358, "c": 6.366, "beta": 106.33}, "sites": [["Tl", "4i", 0.2706, 0, 0.8296], ["Co", "2a", 0, 0, 0], ["Co", "4h", 0, 0.2516, 0.5], ["Cl", "4i", 0.0921, 0, 0.3963], ["Cl", "4i", 0.4025, 0, 0.5458], ["Cl", "8j", 0.0876, 0.2299, 0.8815]]}}, "values": {"formation_energy_eV_per_atom": -1.057, "energy_above_hull_meV_per_atom": 47, "band_gap_eV": 2.8, "gap_is_direct": true, "least_direct_gap_eV": 2.8, "density_g_per_cm3": 4.34, "volume_Å3_per_atom": 25.6, "magnetic_order": "antiferromagnetic", "kind_of_order_is_decided_in_this_method": true, "net_moment_μB_per_formula_unit": 0.0, "formation_energy_with_spin_orbit_eV_per_atom": -1.029, "band_gap_with_spin_orbit_eV": 2.78, "dimensions_of_bonding": 3, "is_polar": false, "nearest_neighbours_Å": {"Co–Cl": 2.41, "Tl–Cl": 3.05}, "neighbours": {"Tl": "6 Cl at 3.05 to 3.26 Å [distorted TlCl₆ trigonal prism]", "Co1": "6 Cl (4 at 2.41 and 2 at 2.51 Å) [CoCl₆ octahedron, angles 85 to 95°]", "Co2": "6 Cl (4 at 2.43 and 2 at 2.53 Å) [CoCl₆ octahedron, angles 84 to 96°]", "Cl1": "3 Co (1 at 2.51 and 2 at 2.53 Å) and 1 Tl at 3.22 Å", "Cl2": "2 Co at 2.43 Å (94° apart) and 1 Tl at 3.05 Å", "Cl3": "2 Co at 2.41 and 2.43 Å (98° apart) and 2 Tl at 3.08 and 3.26 Å"}, "shortest_distances_of_other_pairs_Å": {"Co–Co": 3.56}, "lowest_mixture_of_other_formulas": [{"formula": "TlCoCl3", "space_group": "Pnma", "share_of_atoms": 0.769, "formation_energy_eV_per_atom": -1.117, "structure_is_by_analogy": true}, {"formula": "CoCl2", "space_group": "R-3m", "share_of_atoms": 0.231, "formation_energy_eV_per_atom": -1.06, "structure_is_from": "the Materials Project"}], "energy_above_that_mixture_meV_per_atom": 47}, "notes_on_the_results": {"notes": ["Through its 6 Cl, Tl shares edges with 2 Tl and 3 Co, and corners with 7 Co. Through its 6 Cl, Co1 shares edges with 2 Tl and 4 Co, and corners with 6 Tl. Through its 6 Cl, Co2 shares edges with 2 Tl and 4 Co, and corners with 4 Tl.", "Occupations of the d shells' natural orbitals, out of 1 for each spin, with U = 2.3 eV on Co: Co1, majority 1.00 × 5 and minority 0.99 × 2, 0.16, 0.12, 0.04; Co2, majority 1.00 × 5 and minority 0.99 × 2, 0.14, 0.13, 0.03.", "The electrons with a U may settle in several states, and this is the lowest that a search found in this cell."]}, "run_times": {"relaxation_and_ground_state": ["The learned potential PET-OMat, first guess at the structure, which DFT may not use (13 atoms): 12 s on 4 vCPUs (Intel Xeon).", "Our DFT code, r²SCAN+U+rVV10 single point, 9 runs (13 atoms): from 15 s (30 k-points, light settings) to 42 s (30 k-points, spin-polarised, light settings) on 4 vCPUs (Intel Xeon), summing to 4.8 min.", "Our DFT code, r²SCAN+U+rVV10 single point, 14 runs (spin-polarised, light settings): from 5 s (13 atoms, 48 k-points) to 62 s (26 atoms, 24 k-points) on 16 vCPUs, summing to 5.6 min.", "Our DFT code, r²SCAN+U+rVV10 search for the lowest filling of the orbitals, 2 runs (spin-polarised, light settings): 1.7 min (26 atoms, 4 k-points) and 9.1 min (13 atoms, 9 k-points) on 4 vCPUs (Intel Xeon).", "Our DFT code, r²SCAN+U+rVV10 relaxation, 4 runs (spin-polarised): from 20 s (13 atoms, 120 k-points, 2 steps) to 69 s (26 atoms, 60 k-points, 2 steps) on 16 vCPUs (Intel Xeon), summing to 3.3 min.", "Our DFT code, r²SCAN+U+rVV10 single point with band energies, 3 runs (26 atoms, spin-polarised): from 18 s (12 k-points, bands at 11 k-points) to 70 s (60 k-points, bands at 46 k-points) on 16 vCPUs, summing to 2.1 min.", "Our DFT code, r²SCAN+U+rVV10+SOC single point with band energies (26 atoms, 12 k-points, bands at 11 k-points): 85 s on 16 vCPUs (Intel Xeon).", "Together these used 4.3 vCPU-hours."]}}